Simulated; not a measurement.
{"formula": "BiTiWO6", "space_group": "C2", "property": "refractive index and optical absorption", "method": {"name": "r²SCAN+U by independent particles, moved to HSE06's gap, without excitons, local fields, phonons or spin–orbit coupling", "program": "dft", "known_error": "We have no test on magnets, and in our tests on 54 other crystals with direct gaps over 1.2 eV, it missed the refractive index measured below the gap by 3% on average."}, "notes": ["Those differ slightly, which adds to the error of any difference between the runs, and can by itself fail a check.", "Spin–orbit coupling, which is left out, may change the gap and this spectrum.", "The onsets share the error of HSE06's gap. In our one test on a magnet of a 4d or 5d metal HSE06's gap was about 2 eV wider than the measured one, and in 44 magnetic insulators of 3d metals it missed by 0.7 eV on average.", "Coordinates of k are in the reciprocal axes of the conventional cell.", "The remaining notes are on the crystal's structure and ground state.", "The ground state's two gaps alone don't show whether spin–orbit coupling has inverted the bands.", "The gap in r²SCAN+U may be too narrow, but a U on Mo or W can also open a gap in a crystal that is really a metal.", "The magnetic orders were compared without spin–orbit coupling, which is strong on W, and can change which is lowest.", "r²SCAN+U can choose the wrong magnetic order, or give one to a crystal that really has none.", "A U can give moments to a compound with one d electron that really has none, as it does the metal SrVO₃, and VO₂, whose ions really pair.", "With a U, an order of the d orbitals can distort a crystal far more than it really does."], "caution": "Some of these results are doubtful; see the notes after them.", "structure": {"cell": {"a": 5.19, "b": 9.082, "c": 9.907, "beta": 90.34}, "sites": [["Bi", "4c", 0.001, 0, 0.2503], ["Ti", "2a", 0, 0.6535, 0], ["Ti", "2b", 0, 0.325, 0.5], ["W", "2a", 0, 0.3281, 0], ["W", "2b", 0, 0.6582, 0.5], ["O", "4c", 0.1311, 0.4942, 0.8889], ["O", "4c", 0.1316, 0.491, 0.3949], ["O", "4c", 0.1753, 0.1755, 0.3895], ["O", "4c", 0.1811, 0.8061, 0.395], ["O", "4c", 0.1865, 0.171, 0.8909], ["O", "4c", 0.1928, 0.8066, 0.896]], "relaxed_in": "r²SCAN+U (U = 1.4 eV on Ti and 3 eV on W)", "starting_structure": "a calculated one from the Alexandria database"}, "values": {"refractive_index_at_long_wavelengths": 2.6, "electronic_permittivity": 6.74, "refractive_index_at_589_nm": 2.45, "refractive_index_at_589_nm_by_polarisation": {"at 18° from a": 2.37, "along b": 2.47, "at 19° from c": 2.5}, "birefringence_at_long_wavelengths": 0.11, "birefringence_at_589_nm": 0.136, "abbe_number": null, "onset_of_direct_absorption_at_1_per_μm_eV": 1.13, "onset_above_band_gap_eV": 0.27, "onset_of_direct_absorption_at_10_per_μm_eV": 1.68, "direct_absorption_at_589_nm_per_μm": 3.9, "efficiency_of_an_ideal_solar_cell_0.5_μm_thick_by_direct_absorption_percent": 23.0}, "ground_state": {"method": "r²SCAN+U", "program": "dft", "energy_above_hull_meV_per_atom": 59, "magnetic_order": "ferromagnetic"}, "notes_on_the_results": {"notes": ["Every transition is moved down by 0.09 eV, which makes the least direct gap 0.95 eV, as in HSE06. The band gap in HSE06 is 0.86 eV, and without phonons nothing is absorbed between the two.", "The transition across r²SCAN+U's least direct gap, at the zone-boundary point k = (0.5, 0.5, 0), is weak: its Kane energy 2|p|²/m is 0.03 eV, as a mean over polarisations. The first transition at that point whose mean Kane energy is 1 eV or more lies 2.55 eV higher.", "Some polarisation reaches 1 per μm at 0.99 eV, and at 1.30 eV all of them do, a spread of 0.31 eV. The first polarisation lies along b and the last at 22° from c, 90° apart.", "Up to 8 eV, the mean ε₂, smoothed, has peaks of 2.5 at 1.7 eV, 7.2 at 4.6 eV and 7.0 at 6.2 eV.", "Light of 589 nm lies above the direct gap, so the index there is the real part of a complex one, which we haven't tested and which can change fast with the wavelength. The mean index rises by 0.1176 from 656 to 486 nm, for an Abbe number of 12.4, which doesn't count, since the crystal absorbs at or near those wavelengths.", "Sunlight (AM1.5G) offers 52.2 mA/cm² above the band gap of 0.86 eV, of which a film 500 nm thick on a mirror, with no reflection at its front, absorbs 43.9 by direct transitions. With only the radiative loss of a perfect absorber with that gap, a film's efficiency would be 23.0%.", "In a magnet one shift for all transitions is crude, and those within an ion's own shell, which colour many such crystals, are missing. With Bi, spin–orbit coupling could lower the edge by anything from almost nothing to about 1.2 eV, depending on which states form it. If p, d or f levels of Bi and W form a band edge, spin–orbit coupling mixes them, which can brighten a weak or forbidden transition, though not one that parity forbids, and can shrink the spread between polarisations.", "HSE06 can hold up moments and open a false gap in a compound of a 4d or 5d metal that is really a metal, as many ruthenates and molybdates are.", "The remaining notes are on the crystal's structure and ground state.", "The crystal's relaxation began in space group P-31c with 18 atoms in the primitive cell, and didn't keep that symmetry."]}, "run_times": {"this_property": ["HSE06 single point with band energies (18 atoms, 32 k-points, bands at 2 k-points, spin-polarised): 1.7 min on 16 vCPUs (AMD EPYC).", "PBEsol+U single point, 2 runs (18 atoms, 12 k-points, spin-polarised): 12 to 13 s each on 4 vCPUs (AMD EPYC).", "PBEsol+U search for the lowest filling of the orbitals (18 atoms, 12 k-points, spin-polarised, light settings): 89 s on 4 vCPUs (AMD EPYC).", "HSE06 single point with band energies (18 atoms, 32 k-points, bands at 2 k-points, spin-polarised): 3.5 min on 16 vCPUs (AMD EPYC).", "r²SCAN+U single point with independent-particle optics, 2 runs (18 atoms, 160 k-points, spin-polarised): 78 s (1 k-point for the optics, 44 empty bands) and 33 min (72 empty bands) on 16 vCPUs (AMD EPYC).", "Together these used 11 vCPU-hours."]}}